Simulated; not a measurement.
{"formula": "SrBi2Ta2O9", "space_group": "Cmc2_1", "property": "Seebeck coefficient against doping and temperature", "of": {"carriers": "electrons"}, "method": {"name": "Boltzmann equation at a constant relaxation time, on r²SCAN's bands with spin–orbit coupling", "program": "The DFT code and BoltzTraP2 26.3.1", "known_error": "In our only tests with gaps over 1 eV in r²SCAN, on three oxides and TiCoSb, whose gaps reach 2.2 eV, it fell short of all 14 measured coefficients, typically by a third. Our checks add no k-points between the lines that a note describes, so a value can occasionally be off by several times what they show, above all where many bands cross near an edge, as in a supercell."}, "notes": ["Each mass is that of one parabolic band with as many electrons and the same conductivity or Seebeck coefficient.", "While one sign of carrier conducts, the coefficient depends on how the relaxation time changes with energy, and not on its length. The second set of values has scattering in proportion to the density of states, which in doped crystals missed measurements by more, nearly always falling short, and sometimes had the wrong sign.", "The highest power factor is sought among the dopings of 10¹⁷ to 10²¹ per cm³ that give the coefficient the carriers' own sign, and leave the Fermi level within 0.5 eV of the gap.", "Doping only moves the Fermi level in the static crystal's bands, which is crude at 10²¹ per cm³. Phonon drag and polarons are left out, and whether the crystal can be so doped or so heated isn't calculated."], "caution": "Some of these results are doubtful; see the notes after them.", "values": {"net_doping_per_cm3": [1e+18, 1e+19, 1e+20, 1e+21], "seebeck_coefficient_microvolt_per_K": {"300 K": [-486, -290, -118, -29], "600 K": [-572, -375, -186, -57], "900 K": [-624, -426, -233, -84]}, "seebeck_coefficient_with_scattering_by_density_of_states_microvolt_per_K": {"300 K": [-455, -257, -76, -8], "600 K": [-528, -330, -144, -13], "900 K": [-574, -376, -183, -29]}, "seebeck_coefficient_by_axis_microvolt_per_K": {"a": {"300 K": [null, null, null, null], "600 K": [null, null, null, null], "900 K": [null, null, null, null]}, "b": {"300 K": [-488, -291, -119, -31], "600 K": [-574, -376, -187, -57], "900 K": [-625, -427, -234, -83]}, "c": {"300 K": [-485, -289, -117, -28], "600 K": [-571, -374, -185, -57], "900 K": [-623, -425, -232, -86]}}, "conductivity_over_relaxation_time_1e18_per_ohm_m_s": {"300 K": [0.049, 0.49, 4.7, 35], "600 K": [0.046, 0.46, 4.5, 34], "900 K": [0.043, 0.43, 4.2, 33]}, "conductivity_over_relaxation_time_by_axis_1e18_per_ohm_m_s": {"a": {"300 K": [null, null, null, null], "600 K": [null, null, null, null], "900 K": [null, null, null, null]}, "b": {"300 K": [0.071, 0.71, 7.0, 52], "600 K": [0.068, 0.68, 6.7, 51], "900 K": [0.064, 0.64, 6.2, 50]}, "c": {"300 K": [0.075, 0.75, 7.2, 52], "600 K": [0.07, 0.7, 6.8, 51], "900 K": [0.065, 0.65, 6.4, 50]}}, "fermi_level_above_the_conduction_band_bottom_eV": {"300 K": [-0.09, -0.02, 0.07, 0.34], "600 K": [-0.22, -0.1, 0.04, 0.33], "900 K": [-0.38, -0.2, 0.0, 0.32]}, "conductivity_mass_in_electron_masses": {"300 K": [0.58, 0.58, 0.6, 0.81], "600 K": [0.61, 0.61, 0.63, 0.82], "900 K": [0.65, 0.65, 0.67, 0.85]}, "seebeck_mass_in_electron_masses": {"300 K": [0.95, 0.94, 0.95, 0.98], "600 K": [0.92, 0.92, 0.92, 0.97], "900 K": [0.92, 0.92, 0.91, 0.99]}, "highest_power_factor_over_relaxation_time_1e10_W_per_m_K2_s": {"300 K": 6.5, "600 K": 16, "900 K": 27}, "doping_at_that_power_factor_per_cm3": {"300 K": 1e+20, "600 K": 2e+20, "900 K": 3e+20}, "seebeck_coefficient_at_that_power_factor_microvolt_per_K": {"300 K": -120, "600 K": -152, "900 K": -152}, "gap_of_these_bands_eV": 2.93}, "structure": {"cell": {"a": 25.135, "b": 5.552, "c": 5.558}, "sites": [["Sr", "4a", 0, 0.2479, 0], ["Bi", "8b", 0.1999, 0.2819, 0.0868], ["Ta", "8b", 0.0833, 0.2521, 0.497], ["O", "4a", 0, 0.2068, 0.4828], ["O", "8b", 0.0675, 0.491, 0.7453], ["O", "8b", 0.0836, 0.0133, 0.2252], ["O", "8b", 0.1567, 0.3169, 0.4772], ["O", "8b", 0.2502, 0.0203, 0.2955]], "relaxed_in": "r²SCAN", "starting_structure": "a measured one from the Crystallography Open Database"}, "ground_state": {"method": "r²SCAN", "program": "dft", "energy_above_hull_meV_per_atom": 0, "magnetic_order": "none"}, "notes_on_the_results": {"notes": ["The bands have a gap of 2.93 eV, against a gap of 2.95 eV without spin–orbit coupling.", "The sums count the calculated bands' states within 1.2 eV of the band edges, with BoltzTraP2's limit on the Fermi function's argument (fd._FD_XMAX) set to 60. For the second set, our script finds the mean squared velocity at each energy in bins of 0.005 meV, on up to eight randomly shifted k-meshes.", "BoltzTraP2 interpolated the bands from 529 k-points that symmetry leaves distinct, and misses further points near the edges by about 1 meV. The crystal's lattice planes lie up to 12.6 Å apart, so each k-point near a band edge was put on a line of 16 across the zone, at right angles to those planes. As a check, the sums were repeated with lines of half as many, and with a Fourier series that is smoother from one line to the next, each time with other random shifts. That changes the given tables of Seebeck coefficients and conductivities by 4% or less, with a coefficient's size taken as at least 86 μV/K and at most 500. Any that it changes by over 5%, or doesn't give, is null, as is an axis's coefficient wherever its conductivity is. So is any mass or power factor that rests on one, or itself changes by over 10%, or whose best doping isn't settled.", "The values without an axis are for grains of all orientations side by side. It can conduct under 5% as well along a as it does at best, so the coefficient there is of little use.", "The remaining notes are on the crystal's structure and ground state.", "Without spin–orbit coupling, a wide gap in r²SCAN of an oxide of Bi is typically within about 10% of the measured edge of absorption."]}, "run_times": {"this_property": ["r²SCAN+SOC single point with band energies, 6 runs (28 atoms, 36 k-points): from 1.9 min (bands at 27 k-points) to 19 min (bands at 123 k-points) on 16 vCPUs, summing to 69 min.", "BoltzTraP2, band interpolation and Boltzmann transport, 3 runs (28 atoms, 44 bands): from 65 s (289 irreducible k-points) to 93 s (529 irreducible k-points) on 4 vCPUs (Intel Xeon), summing to 4.0 min.", "Together these used 19 vCPU-hours."]}}